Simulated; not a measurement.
{"material": "amorphous SiO₂/largely crystalline HfO₂ with an oxide layer of 75% Te and 25% Ga", "family": "dipole layers between amorphous silica and largely crystalline hafnia", "design": {"dopant": "Ga", "codopant": "Te", "share": 75}, "added_cations_1e14_per_cm2": {"Ga": 1.81, "Te": 5.44}, "method": "Learned potentials made this structure. NEP89 quenched the two films, and PET-MAD relaxed them, and then, with every mass set to 25 u, melted the middle of the stack at 5000 K, held it at 3200 K for 4.5 ps, cooled it to 1400 K in 9 ps and then to 100 K, and relaxed it. r²SCAN at 500 eV (PAW, Γ point, dipole correction) then relaxed it for up to 12 steps, towards 0.12 eV/Å. Atoms tagged 0 stayed where the potentials put them, and those tagged 2 moved as one body. The undoped stacks' and crystalline oxides' values were calculated beforehand in the DFT code, with the same PAW files. A threshold shift is the vacuum step of a blank, which is the same stack with a layer of HfO₂, less this stack's.", "check_against_measurements": "This method missed its check: for six elements, differences between mean shifts were 0.32 V off, where 0.25 was allowed and predicting no change gives 0.44. That supports a large change's direction, and not its size. The other quantities are unchecked. No measured shift was compared for Ga. No measured shift was compared for Te.", "limits": "There is no silicon channel, gate metal or fixed charge, and the layer was put at the interface by hand. The potentials have no explicit long-range electrostatics. PET-MAD's energies favour large dipoles more than r²SCAN's do, so it probably exaggerates differences between layers. The slab's free faces can set its gap. The melt's height is fixed by an assumed volume for each oxide, which the added thickness mostly repeats.", "note": "This is one small glass. Its step scatters from glass to glass by 0.6 to 1.2 V, depending on the layer, so only the mean of many is a prediction. A state's shares are as the DFT code divides it among the atoms, and another division would give other shares.", "zero_of_the_shifts": "The blank only adds HfO₂ to HfO₂, which should shift nothing, yet its vacuum step lies 0.26 ± 0.05 V from that of the stack with no layer, for an unknown cause. So the zero of these shifts is unsure by about that much, and those from the blank were mostly more negative than the measured ones.", "threshold_shift_of_all_cells_V": {"mean": -0.64, "standard_error": 0.068, "cells": 127, "mean_from_the_stack_with_no_layer": -0.374}, "r2SCAN": {"vacuum_step_hafnia_less_silica_eV": -1.462, "slab_gap_eV": 3.793, "highest_filled_state_shares": {"O": 0.95, "Si": 0.0, "Hf": 0.05, "Te": 0.0, "Ga": 0.0}, "lowest_empty_state_shares": {"O": 0.47, "Si": 0.01, "Hf": 0.04, "Te": 0.45, "Ga": 0.04}, "threshold_shift_V": -0.228, "largest_force_left_eV_per_angstrom": 0.102, "dopants": {"Ga": {"effective_coordination_number": 3.9, "oxygen_bond_angstrom": 1.859, "share_of_its_oxygens_on_Si": 0.25, "share_of_its_oxygens_on_Hf": 0.12}, "Te": {"effective_coordination_number": 3.13, "oxygen_bond_angstrom": 1.912, "share_of_its_oxygens_on_Si": 0.21, "share_of_its_oxygens_on_Hf": 0.42}}, "Si_O_Si_bridges": 45, "oxygens_on_one_Si": 6, "O_O_bonds": 0}, "structure_from_the_learned_potentials": {"cell_angstrom": [10.5, 10.5, 30.0], "elements": "O O O O O O O O O Si O O Si Si O Si Si Si O O O O O O O Si O O O O O Si O O O O O O O O O O Si Si Si O Si O O O Si O O O Si Si O O Si Si Si O Si O Si Si O O Si O Si Si O Hf O O O O O O O Hf Hf O O O Hf Hf O Hf O O O Hf Hf O Hf O O O Hf O O O O O O Hf O O O O Hf O O Hf O Hf Hf O O O O Hf O Hf O O O O O Hf O Hf Hf O Hf Hf O Hf O Hf O O O O O Te O O O Ga Te Te O Ga O Te O Te Te O O O O O O", "tags": "10010001001010111010110111011000110111100011001000000010111011111011000022212112122111212112221111111212121121222111112212211211122222122122212211111111111111111111111", "positions_angstrom": [[2.388, 2.444, 10.515], [7.977, 2.748, 7.036], [0.426, 9.484, 7.619], [2.544, 9.95, 12.73], [2.584, 2.646, 5.909], [4.185, 0.449, 6.37], [9.515, 9.741, 5.432], [1.644, 5.713, 10.082], [2.039, 4.202, 7.935], [7.746, 1.691, 8.232], [0.215, 10.126, 14.231], [6.371, 1.012, 7.775], [2.608, 1.109, 9.62], [0.568, 9.525, 5.992], [6.972, 3.606, 11.839], [5.223, 4.753, 9.785], [1.485, 5.663, 11.7], [9.56, 9.828, 8.406], [6.044, 9.33, 10.655], [1.297, 8.131, 5.495], [8.489, 6.051, 10.341], [4.125, 0.576, 9.815], [8.597, 4.931, 5.795], [8.786, 7.834, 12.163], [7.54, 2.172, 9.744], [2.314, 2.691, 12.114], [0.085, 3.268, 6.407], [7.792, 5.647, 12.894], [5.39, 5.466, 11.249], [8.351, 9.051, 7.651], [9.152, 0.88, 8.236], [5.559, 10.349, 7.028], [1.242, 1.711, 12.846], [10.42, 5.773, 12.114], [2.138, 6.81, 7.67], [1.595, 0.024, 10.258], [9.513, 9.166, 9.84], [6.158, 1.162, 11.72], [3.787, 2.411, 12.836], [9.245, 4.48, 8.379], [2.243, 1.184, 8.061], [7.773, 6.522, 7.746], [8.9, 6.25, 11.885], [2.068, 9.352, 11.288], [9.147, 3.828, 6.87], [1.614, 5.299, 5.612], [6.392, 2.498, 10.84], [8.038, 7.598, 5.409], [1.598, 0.23, 5.659], [6.657, 4.666, 9.006], [1.607, 3.85, 6.417], [4.051, 5.562, 8.929], [10.165, 6.702, 6.775], [6.602, 9.758, 5.888], [6.751, 10.17, 11.866], [1.216, 6.734, 6.335], [8.398, 10.244, 11.848], [5.492, 6.53, 13.356], [4.679, 9.541, 9.798], [2.69, 1.112, 6.492], [6.32, 4.961, 12.554], [0.588, 8.773, 11.71], [9.497, 9.084, 11.432], [3.4, 8.713, 10.496], [1.562, 0.347, 13.698], [8.066, 5.465, 8.926], [5.046, 3.148, 10.12], [8.948, 8.287, 16.086], [8.619, 6.443, 6.373], [5.19, 9.317, 8.26], [2.451, 5.576, 8.683], [8.099, 9.102, 6.039], [5.59, 3.986, 22.774], [4.12, 7.487, 24.161], [2.824, 2.24, 24.536], [4.303, 5.78, 20.746], [5.267, 9.236, 24.586], [6.984, 5.856, 20.908], [2.468, 0.787, 14.982], [8.12, 3.988, 22.584], [7.01, 2.208, 20.881], [6.706, 5.736, 23.064], [1.456, 2.24, 23.061], [1.839, 3.996, 19.039], [0.906, 5.701, 17.099], [5.755, 1.319, 14.696], [1.457, 9.238, 23.059], [0.591, 5.685, 19.196], [0.018, 2.236, 24.588], [3.242, 0.536, 20.551], [6.707, 6.482, 16.24], [2.825, 9.241, 24.533], [2.824, 5.743, 24.535], [4.12, 0.486, 24.164], [8.461, 3.985, 20.446], [4.291, 2.317, 20.738], [3.164, 4.029, 20.493], [1.953, 0.382, 19.02], [1.022, 9.599, 17.046], [9.855, 3.981, 18.89], [5.704, 9.356, 19.103], [2.87, 7.488, 22.576], [1.748, 9.23, 20.941], [5.265, 5.736, 24.586], [1.742, 2.202, 20.895], [8.074, 5.739, 24.54], [4.643, 0.57, 19.018], [5.743, 2.376, 19.249], [0.34, 3.989, 22.774], [1.878, 7.509, 18.989], [0.341, 7.489, 22.773], [0.018, 9.238, 24.586], [9.371, 7.488, 24.166], [9.524, 2.245, 20.682], [9.54, 5.758, 20.65], [5.74, 5.727, 19.311], [4.253, 8.135, 14.799], [0.539, 9.226, 19.276], [4.119, 3.986, 24.164], [8.12, 0.488, 22.582], [6.998, 9.202, 20.705], [8.076, 2.24, 24.541], [8.121, 7.487, 22.582], [0.532, 2.305, 19.189], [1.763, 5.757, 20.918], [6.707, 2.238, 23.066], [4.296, 9.26, 20.664], [9.54, 9.218, 20.714], [4.759, 7.516, 18.908], [2.87, 0.489, 22.578], [5.592, 0.488, 22.774], [9.373, 0.487, 24.165], [0.341, 0.488, 22.77], [1.455, 5.74, 23.06], [3.208, 7.525, 20.477], [5.267, 2.237, 24.591], [6.708, 9.238, 23.064], [8.453, 0.514, 20.392], [5.594, 7.487, 22.773], [9.37, 3.988, 24.168], [8.076, 9.241, 24.539], [8.478, 7.492, 20.468], [2.867, 3.988, 22.58], [0.017, 5.738, 24.589], [4.58, 4.088, 18.917], [1.967, 4.238, 12.314], [9.873, 7.518, 18.824], [8.375, 6.715, 17.05], [5.646, 4.155, 13.899], [1.16, 1.982, 17.164], [9.932, 0.475, 18.961], [3.596, 6.702, 13.699], [2.345, 0.566, 16.958], [6.118, 7.999, 14.498], [1.367, 7.568, 15.122], [0.139, 8.871, 15.534], [6.192, 9.471, 13.219], [6.758, 0.82, 16.466], [2.441, 6.798, 12.342], [2.383, 6.627, 16.428], [4.533, 2.788, 14.562], [7.17, 0.602, 18.753], [5.731, 2.228, 17.149], [5.842, 9.722, 16.897], [7.341, 7.3, 18.672], [7.076, 4.085, 18.997], [3.07, 5.5, 15.032]]}, "structure_after_r2SCAN": {"cell_angstrom": [10.5, 10.5, 30.0], "elements": "O O O O O O O O O Si O O Si Si O Si Si Si O O O O O O O Si O O O O O Si O O O O O O O O O O Si Si Si O Si O O O Si O O O Si Si O O Si Si Si O Si O Si Si O O Si O Si Si O Hf O O O O O O O Hf Hf O O O Hf Hf O Hf O O O Hf Hf O Hf O O O Hf O O O O O O Hf O O O O Hf O O Hf O Hf Hf O O O O Hf O Hf O O O O O Hf O Hf Hf O Hf Hf O Hf O Hf O O O O O Te O O O Ga Te Te O Ga O Te O Te Te O O O O O O", "tags": "10010001001010111010110111011000110111100011001000000010111011111011000022212112122111212112221111111212121121222111112212211211122222122122212211111111111111111111111", "positions_angstrom": [[2.491, 2.572, 10.462], [7.977, 2.748, 7.036], [0.426, 9.484, 7.619], [2.602, 10.132, 12.769], [2.584, 2.646, 5.909], [4.185, 0.449, 6.37], [9.515, 9.741, 5.432], [1.656, 5.783, 10.074], [2.039, 4.202, 7.935], [7.746, 1.691, 8.232], [0.279, 10.457, 14.235], [6.371, 1.012, 7.775], [2.661, 1.199, 9.61], [0.568, 9.525, 5.992], [7.026, 3.704, 11.827], [5.232, 4.796, 9.782], [1.544, 5.791, 11.693], [9.56, 9.828, 8.406], [6.108, 9.454, 10.645], [1.297, 8.131, 5.495], [8.512, 6.075, 10.329], [4.184, 0.663, 9.775], [8.597, 4.931, 5.795], [8.848, 7.902, 12.138], [7.547, 2.201, 9.737], [2.452, 2.857, 12.057], [0.085, 3.268, 6.407], [7.83, 5.753, 12.878], [5.432, 5.563, 11.214], [8.351, 9.051, 7.651], [9.152, 0.88, 8.236], [5.559, 10.349, 7.028], [1.336, 1.928, 12.771], [10.47, 5.826, 12.101], [2.138, 6.81, 7.67], [1.654, 0.15, 10.308], [9.562, 9.182, 9.843], [6.224, 1.268, 11.76], [3.908, 2.55, 12.809], [9.245, 4.48, 8.379], [2.243, 1.184, 8.061], [7.773, 6.522, 7.746], [8.953, 6.318, 11.86], [2.128, 9.488, 11.345], [9.147, 3.828, 6.87], [1.614, 5.299, 5.612], [6.436, 2.58, 10.849], [8.038, 7.598, 5.409], [1.598, 0.23, 5.659], [6.657, 4.666, 9.006], [1.607, 3.85, 6.417], [4.051, 5.562, 8.929], [10.165, 6.702, 6.775], [6.602, 9.758, 5.888], [6.832, 10.287, 11.849], [1.216, 6.734, 6.335], [8.474, 10.335, 11.834], [5.539, 6.787, 13.256], [4.724, 9.625, 9.802], [2.69, 1.112, 6.492], [6.374, 5.077, 12.5], [0.641, 8.915, 11.754], [9.56, 9.164, 11.435], [3.458, 8.838, 10.559], [1.642, 0.61, 13.684], [8.066, 5.465, 8.926], [5.068, 3.209, 10.169], [9.097, 8.75, 16.124], [8.619, 6.443, 6.373], [5.19, 9.317, 8.26], [2.451, 5.576, 8.683], [8.099, 9.102, 6.039], [5.924, 4.682, 22.775], [4.454, 8.183, 24.162], [3.158, 2.936, 24.537], [4.616, 6.45, 20.72], [5.6, 9.932, 24.588], [7.288, 6.539, 20.896], [2.545, 1.128, 14.943], [8.453, 4.684, 22.585], [7.322, 2.889, 20.859], [7.04, 6.432, 23.065], [1.789, 2.936, 23.062], [2.145, 4.678, 19.027], [1.068, 6.334, 17.143], [5.884, 1.656, 14.739], [1.791, 9.934, 23.06], [0.874, 6.372, 19.244], [0.352, 2.932, 24.589], [3.548, 1.22, 20.538], [6.849, 6.874, 16.536], [3.159, 9.937, 24.534], [3.157, 6.439, 24.536], [4.454, 1.182, 24.165], [8.754, 4.666, 20.452], [4.611, 3.003, 20.72], [3.484, 4.708, 20.478], [2.245, 1.035, 18.999], [1.171, 10.21, 17.084], [10.149, 4.662, 18.914], [6.001, 10.024, 19.135], [3.204, 8.184, 22.577], [2.071, 9.919, 20.942], [5.598, 6.432, 24.587], [2.06, 2.879, 20.878], [8.408, 6.435, 24.541], [4.937, 1.246, 19.016], [6.048, 3.054, 19.212], [0.674, 4.685, 22.775], [2.188, 8.182, 18.985], [0.675, 8.185, 22.774], [0.352, 9.934, 24.588], [9.704, 8.184, 24.167], [9.841, 2.933, 20.693], [9.848, 6.432, 20.687], [6.04, 6.406, 19.267], [4.377, 8.384, 14.767], [0.827, 9.891, 19.306], [4.452, 4.682, 24.165], [8.454, 1.184, 22.583], [7.318, 9.9, 20.727], [8.41, 2.936, 24.542], [8.455, 8.183, 22.583], [0.826, 2.991, 19.191], [2.086, 6.443, 20.925], [7.041, 2.934, 23.067], [4.608, 9.948, 20.686], [9.852, 9.911, 20.748], [5.048, 8.203, 18.924], [3.203, 1.185, 22.579], [5.926, 1.184, 22.775], [9.706, 1.183, 24.166], [0.675, 1.184, 22.771], [1.789, 6.436, 23.061], [3.525, 8.204, 20.47], [5.6, 2.933, 24.592], [7.042, 9.934, 23.065], [8.759, 1.199, 20.399], [5.928, 8.183, 22.774], [9.704, 4.684, 24.169], [8.409, 9.937, 24.54], [8.787, 8.177, 20.496], [3.201, 4.684, 22.581], [0.351, 6.434, 24.59], [4.881, 4.758, 18.885], [2.154, 4.412, 12.29], [10.172, 8.186, 18.879], [8.567, 7.223, 17.15], [5.644, 4.405, 13.849], [1.409, 2.596, 17.129], [10.228, 1.16, 18.986], [3.649, 6.968, 13.646], [2.521, 1.131, 16.936], [6.211, 8.159, 14.436], [1.633, 8.13, 15.214], [0.307, 9.322, 15.642], [6.297, 9.633, 13.233], [7.007, 1.352, 16.484], [2.446, 6.984, 12.319], [2.614, 7.08, 16.439], [4.587, 3.015, 14.538], [7.47, 1.262, 18.732], [6.043, 2.825, 17.107], [6.105, 10.284, 16.97], [7.641, 8.0, 18.714], [7.387, 4.762, 18.986], [3.08, 5.874, 15.034]]}, "run_times": ["melt and quench of 2 cells with the learned potential PET-MAD, 64 runs (167 atoms): 2,304 to 5,700 s each on 4 vCPUs (AMD EPYC, Intel Xeon).", "r²SCAN relaxation, 128 runs (167 atoms): 124 to 1,288 s each on 16 vCPUs (AMD EPYC, Intel Xeon).", "HSE06 single point, 3 runs (167 atoms): 437 to 602 s each on 16 vCPUs (AMD EPYC)."]}